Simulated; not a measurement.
{"formula": "PbH4Se", "space_group": "Cmcm", "property": "relaxed structure and formation energy", "method": {"name": "r²SCAN+rVV10", "program": "dft", "known_error": "On layered crystals in our tests, it missed measured formation enthalpies by 0.08 eV per atom and volumes by 1.9% on average. Its competing phases and elements may have used any of our builds. Put on one zero, their energies agreed within 0.13 meV per atom in nine of ten, but about one magnetic run in fifty ended in another state."}, "notes": ["The values with spin–orbit coupling rest on a further run, with no atom moved. All the others leave it out. In our tests on four compounds of Pb, formation energies lay 0.12 eV per atom below measured enthalpies on average without the coupling, and 0.03 below with it.", "The hull is built from a list of measured and predicted phases of these elements, in the same method. Most of those were relaxed by a learned potential and then loosely by DFT, which in a few left the potential's cell as it was.", "Without spin–orbit coupling, which lowers free atoms of Tl, Pb, Bi and Po, the cohesive energy is too high.", "The formation energy leaves out zero-point energy, which matters with so much hydrogen.", "A label such as H1 counts that element's sites, in the structure's order.", "The formation energy is relative to fcc Pb, H₂ molecules and trigonal Se.", "Our list of phases has no other structure of this formula, so none was compared.", "The gap in r²SCAN+rVV10 is typically 20 to 30% too narrow, by our tests.", "With spin–orbit coupling a gap in r²SCAN+rVV10 is usually too narrow, so it needn't be nearer the real one than the gap without."], "structure": {"cell": {"a": 6.153, "b": 15.952, "c": 4.177}, "sites": [["Pb", "4c", 0, 0.1833, 0.25], ["H", "8g", 0.204, 0.426, 0.25], ["H", "8g", 0.2132, 0.9602, 0.25], ["Se", "4c", 0, 0.6991, 0.25]], "relaxed_in": "r²SCAN+rVV10", "before_relaxation": {"source": "a calculated one from the Alexandria database", "space_group": "Cmcm", "cell": {"a": 6.155, "b": 15.27, "c": 4.244}, "sites": [["Pb", "4c", 0, 0.1801, 0.25], ["H", "8g", 0.2022, 0.4271, 0.25], ["H", "8g", 0.219, 0.965, 0.25], ["Se", "4c", 0, 0.6972, 0.25]]}}, "values": {"formation_energy_eV_per_atom": -0.161, "energy_above_hull_meV_per_atom": 65, "cohesive_energy_eV_per_atom": 2.69, "band_gap_eV": 2.44, "gap_is_direct": false, "least_direct_gap_eV": 2.59, "density_g_per_cm3": 4.7, "volume_Å3_per_atom": 17.08, "magnetic_order": "none", "formation_energy_with_spin_orbit_eV_per_atom": -0.133, "band_gap_with_spin_orbit_eV": 1.86, "least_direct_gap_with_spin_orbit_eV": 1.98, "dimensions_of_bonding": 2, "is_polar": false, "nearest_neighbours_Å": {"H–H": 0.75, "Pb–Se": 2.81}, "neighbours": {"Pb": "4 Se (2 at 2.81 and 2 at 3.09 Å) [PbSe₄, all to one side, with angles of 87, 96 and 171°]", "H1": "1 H at 0.75 Å", "H2": "1 H at 0.75 Å", "Se": "4 Pb (2 at 2.81 and 2 at 3.09 Å)"}, "lowest_mixture_of_other_formulas": [{"formula": "H2", "space_group": "I4/mmm", "share_of_atoms": 0.667, "formation_energy_eV_per_atom": -0.004, "structure_is_from": "the Materials Project"}, {"formula": "PbSe", "space_group": "Fm-3m", "share_of_atoms": 0.333, "formation_energy_eV_per_atom": -0.669, "structure_is_from": "the Materials Project"}], "energy_above_that_mixture_meV_per_atom": 65}, "notes_on_the_results": {"notes": ["DFT reaches this structure both by itself and after a learned potential has taken the relaxation's first steps. No distortion of lower symmetry was looked for, except any that an order of spins or orbitals brings, so the crystal may be unstable against one.", "Through its 4 Se, Pb shares edges with 4 Pb, and corners with 4 Pb (Pb–Se–Pb 96 to 171°).", "The strongest bonds, judged by their lengths, form layers and separate H₂ groups, and the shortest contact between those is H–H at 2.44 Å. That joins two of one kind of part, and not parts of different kinds.", "No moments survive from a start with parallel spins.", "The band gap is indirect, from a point near k = (0, 0, 0.14) to a point near k = (0.52, 0.03, 0.45). The least direct gap lies at a point near k = (0.52, 0.03, 0.45). Here k is in the reciprocal axes of the conventional cell."]}, "run_times": {"relaxation_and_ground_state": ["The learned potential PET-MAD, first guess at the structure, which DFT may not use (12 atoms): 20 s on 4 vCPUs (AMD EPYC).", "r²SCAN+rVV10 single point, 3 runs (12 atoms): from 9 s (32 k-points) to 13 s (36 k-points, spin-polarised) on 4 vCPUs (Intel Xeon), summing to 34 s.", "r²SCAN+rVV10 relaxation, 4 runs (12 atoms): from 14 s (32 k-points, 4 steps) to 62 s (36 k-points, 16 steps) on 4 vCPUs (Intel Xeon), summing to 2.2 min.", "r²SCAN+rVV10 relaxation (12 atoms, 192 k-points, 2 steps): 8 s on 16 vCPUs (Intel Xeon).", "r²SCAN+rVV10 single point with band energies (12 atoms, 48 k-points, bands at 79 k-points): 6 s on 16 vCPUs (Intel Xeon).", "r²SCAN+rVV10 single point with band energies, 5 runs (12 atoms, 48 k-points): from 11 s (bands at 14 k-points) to 16 s (bands at 40 k-points) on 4 vCPUs (Intel Xeon), summing to 67 s.", "r²SCAN+rVV10+SOC single point with band energies, 2 runs (12 atoms, 32 k-points): 6 s (bands at 11 k-points) and 8 s (with a search for the band edges over many further k-points) on 16 vCPUs (Intel Xeon).", "Together these used 24 vCPU-minutes."]}}